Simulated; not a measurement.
{"formula": "CoAuSe2", "space_group": "R-3m", "property": "electronic permittivity and Born charges", "method": {"name": "HSE06 perturbation theory, with the ions held, on the structure from r²SCAN", "program": "dft", "known_error": "In our tests of HSE06 on 19 crystals without moments, the electronic permittivity was typically 2% from the measured one, and at worst 35% too low."}, "notes": ["HSE06, or a U, can also open a gap in a crystal that is really a metal, and an insulator's response then doesn't apply to it.", "The indices and the reflectance, at normal incidence, hold well below the gap and above the vibrations, and the polarisability is by Clausius and Mossotti's relation. A single permittivity is a mean over directions, and the single index and the reflectance follow from the mean electronic permittivity. The principal indices are listed lowest first, and the birefringence is their spread.", "Tensors have x along a and y in the plane of a and b, and a Born tensor is that of the atom at its site's listed position, with a row for each direction of the field.", "The structure's stability wasn't tested in HSE06."], "caution": "Some of these results are doubtful; see the notes after them.", "values": {"electronic_permittivity": 11.2, "refractive_index": 3.34, "principal_refractive_indices": [3.333, 3.333, 3.365], "birefringence": 0.032, "reflectance_below_the_gap": 0.291, "electronic_polarisability_Å3_per_formula_unit": 14.5, "electronic_permittivity_tensor": [[11.1, 0, 0], [0, 11.1, 0], [0, 0, 11.3]], "born_charges_e": [{"site": "Co", "mean": -0.07, "tensor": [[0.53, 0, 0], [0, 0.53, 0], [0, 0, -1.27]]}, {"site": "Au", "mean": 0.03, "tensor": [[-0.39, 0, 0], [0, -0.39, 0], [0, 0, 0.85]]}, {"site": "Se", "mean": 0.02, "tensor": [[-0.07, 0, 0], [0, -0.07, 0], [0, 0, 0.21]]}]}, "structure": {"cell": {"a": 3.539, "c": 21.808}, "sites": [["Co", "3a", 0, 0, 0], ["Au", "3b", 0, 0, 0.5], ["Se", "6c", 0, 0, 0.3885]], "relaxed_in": "r²SCAN", "starting_structure": "a calculated one, made by putting other elements into a structure from the Materials Project or the Crystallography Open Database and relaxing it with the learned potential PET-OMat"}, "ground_state": {"method": "r²SCAN", "program": "dft", "energy_above_hull_meV_per_atom": 0, "magnetic_order": "none"}, "notes_on_the_results": {"notes": ["Those differ slightly, which adds to the error of any difference between the runs, and can by itself fail a check.", "The field's first k-mesh was too coarse, so HSE06's response is from a finer one.", "The crystal has no gap in r²SCAN, and a separate run found one of 0.57 eV in HSE06. If this gap lies between the filled and the empty d levels of Co, HSE06 may overstate it, since in pyrite it sets such levels over 1 eV farther apart than GW does (Zhang and Jiang, 2021, Front. Chem. 9, 747972). Band gap in HSE06, with spin–orbit coupling: 0.36 eV, against 0.57 eV without it. With it the least direct gap is 2.18 eV.", "Where the gap without exact exchange is narrow or closed, as it is here, HSE06's electronic permittivity can be far off.", "The remaining notes are on the crystal's structure and ground state.", "The ground state's bands, in r²SCAN, touch or overlap only slightly, and that functional can close a real gap."]}, "run_times": {"this_property": ["HSE06 single point (4 atoms, 100 k-points): 5 s on 16 vCPUs (AMD EPYC).", "HSE06 DFPT permittivity and Born charges with their ground state (4 atoms, 100 k-points): 3.3 min on 16 vCPUs (AMD EPYC).", "r²SCAN DFPT permittivity and Born charges with their ground state (4 atoms, 100 k-points): 85 s on 4 vCPUs (Intel Xeon).", "r²SCAN DFPT permittivity and Born charges with their ground state (4 atoms, 338 k-points, further k-points of its own for the field's response): 53 s on 4 vCPUs (Intel Xeon).", "HSE06 DFPT permittivity and Born charges with their ground state (4 atoms, 400 k-points, further k-points of its own for the field's response): 65 s on 32 vCPUs (Intel Xeon).", "Together these used 98 vCPU-minutes."]}}